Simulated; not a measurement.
{"formula": "SrY4Si3O13", "space_group": "P6_3", "property": "electric field gradients and quadrupole couplings", "method": {"name": "r²SCAN", "program": "dft", "known_error": "In our tests on 74 crystals, 83 quadrupole couplings of various elements lay typically 10% from the measured ones, and within 25% four times in five, though small ones can be far off."}, "notes": ["The gradients are for atoms at rest. Vzz is the tensor's principal value of largest size. A coupling is the size of eQVzz/h, for the isotope's tabulated quadrupole moment Q (Stone, IAEA, INDC(NDS)-0833, 2021). A site's number counts its element's sites in the structure's order.", "The remaining notes are on the crystal's structure and ground state.", "The gap in r²SCAN is typically 20 to 30% too narrow, by our tests."], "caution": "Some of these results are doubtful; see the notes after them.", "structure": {"cell": {"a": 9.363, "c": 6.901}, "sites": [["Sr", "2b", "1/3", "2/3", -0.0001], ["Y", "2b", "1/3", "2/3", 0.5007], ["Y", "6c", 0.0052, 0.2368, 0.752], ["Si", "6c", 0.0254, 0.3932, 0.2482], ["O", "2a", 0, 0, 0.2385], ["O", "6c", 0.0796, 0.3227, 0.4335], ["O", "6c", 0.0994, 0.3447, 0.0618], ["O", "6c", 0.1171, 0.5929, 0.2739], ["O", "6c", 0.1726, 0.6944, 0.7284]], "relaxed_in": "r²SCAN", "starting_structure": "a guess, made by putting other elements into another crystal's structure, and relaxing or resizing it with learned potentials"}, "values": {"sites": {"Sr": {"Vzz_1e21_V_per_m2": -5.37, "asymmetry": 0.0, "isotope": "87Sr", "quadrupole_coupling_size_MHz": 39.6, "highest_NQR_line_MHz": 6.6}, "Y1": {"Vzz_1e21_V_per_m2": -8.88, "asymmetry": 0.0}, "Y2": {"Vzz_1e21_V_per_m2": 6.75, "asymmetry": 0.44}, "Si": {"Vzz_1e21_V_per_m2": 0.9, "asymmetry": 0.92}, "O1": {"Vzz_1e21_V_per_m2": -0.057, "asymmetry": 0.0, "Vzz_axis": "along c", "isotope": "17O", "quadrupole_coupling_size_MHz": 0.035, "highest_NQR_line_MHz": 0.011}, "O2": {"Vzz_1e21_V_per_m2": 3.43, "asymmetry": 0.6, "Vzz_axis": "towards a neighbouring Si", "isotope": "17O", "quadrupole_coupling_size_MHz": 2.12, "highest_NQR_line_MHz": 0.6}, "O3": {"Vzz_1e21_V_per_m2": 3.47, "asymmetry": 0.62, "Vzz_axis": "towards a neighbouring Si", "isotope": "17O", "quadrupole_coupling_size_MHz": 2.15, "highest_NQR_line_MHz": 0.606}, "O4": {"Vzz_1e21_V_per_m2": 3.66, "asymmetry": 0.53, "Vzz_axis": "towards a neighbouring Si", "isotope": "17O", "quadrupole_coupling_size_MHz": 2.27, "highest_NQR_line_MHz": 0.648}, "O5": {"Vzz_1e21_V_per_m2": 4.07, "asymmetry": 0.89, "Vzz_axis": "towards a neighbouring Si", "isotope": "17O", "quadrupole_coupling_size_MHz": 2.52, "highest_NQR_line_MHz": 0.678}}}, "ground_state": {"method": "r²SCAN", "program": "dft", "energy_above_hull_meV_per_atom": 0, "magnetic_order": "none"}, "notes_on_the_results": {"notes": ["By Löwdin's projections, O3's p orbital along the axis of Vzz holds 1.65 electrons, and the two across it 1.74 each on average; O4's p orbital along the axis of Vzz holds 1.64 electrons, and the two across it 1.74 each on average; O5's p orbital along the axis of Vzz holds 1.63 electrons, and the two across it 1.74 each on average. These counts move charge from anions to cations, so they compare only between sites with like neighbours, and to about 0.03 electron. In our tests an imbalance of under 0.2 electron followed the gradient poorly.", "Where the asymmetry is near 1, Vzz's sign and axis say little."]}, "run_times": {"this_property": ["r²SCAN single point with electric field gradients (42 atoms, 96 k-points): 20 s on 16 vCPUs (AMD EPYC).", "r²SCAN single point (42 atoms, 96 k-points): 25 s on 16 vCPUs (AMD EPYC).", "Together these used 12 vCPU-minutes."]}}